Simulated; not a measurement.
{"formula": "MgMnO2", "space_group": "Fd-3m", "property": "effective masses", "method": {"name": "r²SCAN+U without spin–orbit coupling or phonons, as the bare bands' conductivity masses, averaged over each edge's carriers at 300 K", "program": "The DFT code and BoltzTraP2 26.3.1", "known_error": "We have no test on magnets, whose masses depend strongly on the functional and the U."}, "notes": ["The distance to the next band is the least at one k-point, among the states within 0.1 eV of the edge.", "The masses are averaged over magnetic domains.", "The moments are held in their order, which a real crystal may have lost at 300 K. Another order, even of nearly the same energy, can halve or double a heavy mass.", "These masses can depend strongly on the U, and with the same U two codes differed by a quarter in one of our tests. Real carriers in such a crystal may hop as small polarons, which are left out.", "The remaining notes are on the crystal's structure and ground state.", "In our tests on oxides of divalent Mn or Ni, the gap in r²SCAN with a U was mostly too narrow, by up to 1.8 eV.", "r²SCAN+U can choose the wrong magnetic order, or give one to a crystal that really has none."], "caution": "The crystal's structure or ground state is in some doubt; see the notes after the results.", "structure": {"origin_choice": 2, "cell": {"a": 8.661}, "sites": [["Mg", "16c", 0, 0, 0], ["Mn", "16d", 0.5, 0.5, 0.5], ["O", "32e", 0.2448, 0.2448, 0.2448]], "relaxed_in": "r²SCAN+U (U = 1.7 eV on Mn)", "starting_structure": "a calculated one from the Materials Project"}, "values": {"electron_mass_mₑ": 0.35, "electron_density_of_states_mass_mₑ": 0.34, "effective_density_of_conduction_states_at_300_K_per_cm3": 5e+18, "distance_to_the_next_conduction_band_of_its_spin_eV": 1.11, "hole_mass_mₑ": 2.5, "hole_density_of_states_mass_mₑ": 4.2, "effective_density_of_valence_states_at_300_K_per_cm3": 2.2e+20, "distance_to_the_next_valence_band_of_its_spin_eV": 0.0}, "ground_state": {"method": "r²SCAN+U", "program": "dft", "energy_above_hull_meV_per_atom": 19, "magnetic_order": "antiferromagnetic"}, "notes_on_the_results": {"notes": ["The magnetic cell is twice as large as the crystal's primitive cell. That folds the bands, so the next band can be the same one, brought from another wavevector.", "The remaining notes are on the crystal's structure and ground state.", "In its magnetic order, a distortion shifts atoms by up to 0.02 Å, which is averaged out in the structure that is given."]}, "run_times": {"this_property": ["r²SCAN+U single point with band energies, 6 runs (32 atoms, 108 k-points, spin-polarised): from 28 s (bands at 24 k-points) to 3.4 min (bands at 320 k-points) on 16 vCPUs (AMD EPYC), summing to 10 min.", "BoltzTraP2, band interpolation and Boltzmann transport (32 atoms, 18 bands, 259 irreducible k-points): 11 s on 4 vCPUs (Intel Xeon).", "Together these used 2.7 vCPU-hours."]}}